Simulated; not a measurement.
{"subject": "A step of wet etching: the Ge–Cl bond of Ge(OH)₃–Cl, attacked in water by HF, with 3 further water molecules", "context": "The molecule can be a dissolved product of etching. The etchant is met in dilute HF. Clusters and etchants are crossed systematically, so this needn't be a workable etch, and one step's rate isn't a film's etch rate.", "cluster_smiles": "[OH][Ge:1]([OH])([OH])[Cl:2]", "etchant_smiles": "[FH:3]", "numbered_atoms": "1 is the centre, 2 leaves it, and 3 or an atom like it attacks. Protons on N, O, S and halogens are free to move, so the names are of the starting forms.", "total_charge": 0, "method": {"search": "A learned potential (OrbMol-v2), with a correction for the solvent that we fitted to DFT, searched at random for the complexes, intermediates and saddles, with protons passing directly or by way of the other molecules. It kept only paths on which the named etchant breaks the named bond, though a water may bind the centre too, and which leave the cluster's other bonds whole. So an attack by another of the molecules, on another bond or on a capping group may be faster. Most of that search ran on a quicker network that we taught to copy the potential, which then refined the lowest. All structures are closed shells, so no path by way of radicals, or of the solid's own electrons and holes, was searched.", "structures_and_vibrations": "B3LYP-D4 in PySCF, in a C-PCM continuum of water with SMD's radii (but at least 2 Å for metals), then converged the lowest candidates, followed each saddle downhill to both its ends by relaxations in short steps, and gave the vibrations, by differences of its forces. Its basis is def2-SVP on H to F, and def2-TZVP on heavier atoms without the main groups' f functions, with diffuse functions on N, chalcogens and halogens. Every structure, vibration and energy here is from DFT or beyond. ", "energies": "Final energies are single points by PySCF, in the def2-TZVPD basis with density fitting, in SMD's continuum of water at 25 °C, with SMD18's radii for Br and I and at least 2 Å for each metal. Elements past Kr have def2's scalar-relativistic core potentials, and there is no other relativity, no spin–orbit coupling and no counterpoise correction. The second continuum is C-PCM, with 1.2 times the van der Waals radii (1.32 Å for H, and at least 2.4 Å for metals) and no surface tensions. The values in a vacuum are on the same structures. There most ions with two or more negative charges don't bind their last electrons, which only the basis holds in. CCSD(T) is a composite estimate of its basis limit in a vacuum, with ωB97M-V's solvation energy added: Hartree–Fock in quadruple zeta, MP2's correlation extrapolated from triple and quadruple zeta (both by PySCF), and Psi4's DLPNO-CCSD(T) less its local MP2 in triple zeta, with its normal cut-offs, but for a tight one on pairs and looser ones on triples. The bases are jun-cc-pV(n+d)Z for H, B to F and Al to Cl, cc-pwCVnZ for the d block, and aug-cc-pwCVnZ less its highest diffuse shell for the heavier p block, with core potentials from Cu on. The d block's outer cores and the heavier p block's d shells are correlated, and other cores are frozen. On 14 small reactions of ours, the local approximation was 0.014 eV (0.6% of their mean size) from canonical CCSD(T) on average, and at most 0.04 eV (3%), and bound every complex a little too weakly.", "charges_and_bond_orders": "Charges, Wiberg's bond orders (both in intrinsic atomic orbitals) and frontier levels are ωB97M-V's in SMD. Atoms are numbered by their lines in that point's own structure, and angles are in degrees.", "free_energies": "A free energy adds to each method's energy the zero-point and thermal terms of a rigid rotor and harmonic oscillator, with Grimme's free-rotor entropy for soft modes, at 1 mol/L. Each state is the lowest arrangement that was found for it, with no symmetry number or entropy of conformers, so values are for one bond. Changes of conformer and of hydrogen bonds, the moves of protons away from an intermediate's centre or within the reactants' and products' complexes, and a metal's uptake of water are all taken to be fast.", "barriers_and_rates": "The barrier is the largest rise in free energy along the path, from the separate reactants, their complex, or any intermediate that is reached before that rise's top. B3LYP-D4, with estimated thermal terms, judges which minima off the path are so reached. But where such a minimum seemed deep enough to raise the barrier, and its way in lay within about 30 kJ/mol of that top, ωB97M-V at 25 °C settles it for all methods. Every method's barrier is along the path that is lowest by ωB97M-V, which needn't be its own lowest. Rates are Eyring's, with no tunnelling or recrossing. The continuum is that of pure water at 25 °C at every temperature, which is a rough stand-in for a hot or concentrated bath, and its own entropy is counted in the energy. Bringing molecules together costs a gas's entropy here, so a barrier from the separate reactants probably grows too fast with temperature, by roughly 15 kJ/mol in 100 K, and these rates give no reliable activation energy."}, "known_errors": "These calculations missed their check against measurements, in every method. On 31 measured rates of molecules in water, ωB97M-V's barriers are 13 kJ/mol (17%) off on average, which is over a hundredfold in rate. It orders 49 of 53 clearly different pairs of molecules' rates rightly, but its differences are about as far off as the measured ones are large. Against 19 etch rates of Si, Ge and their compounds, each taken as one site's barrier, it's 27 kJ/mol (30%) off, and orders only 16 of 21 clear pairs rightly, so it doesn't predict selectivities. Its 22 activation energies are 30 kJ/mol (51%) too low on average. No molecule tested an oxidation, fluoride's attack on Si, or any bond of Si or Ge but Si–O, and nothing tested HfO₂, ZrO₂, a low-k film or any III–V compound but AlN. In our own tests, three new searches in place of the one, with an earlier and less thorough way of following them up, moved 102 barriers by 4 kJ/mol (6%) on average, 13 of them by over 10, and by at most 26. Converging and vibrating the structures again in a triple-zeta basis on every atom moved 21 smaller cases' barriers by 1.2 kJ/mol (1.4%) on average, and by at most 4. The forces leave out the grid's response. Adding it, on a finer grid, moved 34 structures' free energies by 0.3 kJ/mol on average (0.4% of a typical barrier), and by at most 3.", "separate_reactants": {"about": "The zero of every level is the cluster alone at 1 mol/L, and the etchant together with its waters at 1 mol/L, each in the continuum.", "cluster": {"centre": "Ge2", "centre's_charge": 1.64, "centre's_neighbours": [{"atoms": "Ge2–Cl5", "group": "Cl, which leaves", "length_ang": 2.171, "bond_order": 0.84, "charge": -0.35, "hydrogen_bonds_accepted": 0}, {"atoms": "Ge2–O1", "group": "OH", "length_ang": 1.762, "bond_order": 0.8, "charge": -0.85, "hydrogen_bonds_accepted": 0, "angle_from_the_leaving_atom": 112}, {"atoms": "Ge2–O3", "group": "OH", "length_ang": 1.767, "bond_order": 0.79, "charge": -0.86, "hydrogen_bonds_accepted": 0, "angle_from_the_leaving_atom": 110}, {"atoms": "Ge2–O4", "group": "OH", "length_ang": 1.772, "bond_order": 0.78, "charge": -0.86, "hydrogen_bonds_accepted": 0, "angle_from_the_leaving_atom": 109}], "highest_filled_eV": -11.541, "lowest_empty_eV": 0.35}, "etchant_with_its_waters": {"molecules": "HF + 3 H₂O", "highest_filled_eV": -11.694}}, "mechanism": "associative: the centre takes a new group, and the bond breaks afterwards", "lowest_path_found": [{"point": "the reactants' complex", "molecules": "GeH₃O₃Cl + HF + 3 H₂O", "free_energy_at_25_C_kJ_per_mol": {"ωB97M-V": 18.7, "PBE0-D3(BJ)": 13.6, "r²SCAN-D4": 12.4, "LC-ωPBE-D3(BJ)": 18.0, "CCSD(T)": 22.1, "ωB97M-V in C-PCM": 19.3}, "energy_without_thermal_terms_by_ωB97M-V_kJ_per_mol": -35.3, "centre": "Ge2", "centre's_charge": 1.62, "centre's_neighbours": [{"atoms": "Ge2–Cl5", "group": "Cl, which leaves", "length_ang": 2.163, "bond_order": 0.86, "charge": -0.34, "hydrogen_bonds_accepted": 0}, {"atoms": "Ge2–O1", "group": "OH", "length_ang": 1.784, "bond_order": 0.74, "charge": -0.83, "hydrogen_bonds_accepted": 1, "angle_from_the_leaving_atom": 109}, {"atoms": "Ge2–O3", "group": "OH", "length_ang": 1.759, "bond_order": 0.81, "charge": -0.88, "hydrogen_bonds_accepted": 0, "angle_from_the_leaving_atom": 107}, {"atoms": "Ge2–O4", "group": "OH", "length_ang": 1.763, "bond_order": 0.81, "charge": -0.88, "hydrogen_bonds_accepted": 0, "angle_from_the_leaving_atom": 106}]}, {"point": "saddle 1", "what": "Between the two ends of its descents, Ge2–F6 forms and H13 moves from F6 to O9.", "unstable_mode_per_cm": "159i", "that_mode_mostly_changes": ["Ge2–F6", "F6–H13", "O9–H13"], "free_energy_at_25_C_kJ_per_mol": {"ωB97M-V": 32.8, "PBE0-D3(BJ)": 34.4, "r²SCAN-D4": 25.6, "LC-ωPBE-D3(BJ)": 37.1, "CCSD(T)": 45.8, "ωB97M-V in C-PCM": 35.6}, "energy_without_thermal_terms_by_ωB97M-V_kJ_per_mol": -27.6, "centre": "Ge2", "centre's_charge": 1.61, "centre's_neighbours": [{"atoms": "Ge2–Cl5", "group": "Cl, which leaves", "length_ang": 2.213, "bond_order": 0.77, "charge": -0.41, "hydrogen_bonds_accepted": 0}, {"atoms": "Ge2–O1", "group": "OH", "length_ang": 1.778, "bond_order": 0.78, "charge": -0.86, "hydrogen_bonds_accepted": 0, "angle_from_the_leaving_atom": 98}, {"atoms": "Ge2–O3", "group": "OH", "length_ang": 1.77, "bond_order": 0.79, "charge": -0.88, "hydrogen_bonds_accepted": 0, "angle_from_the_leaving_atom": 102}, {"atoms": "Ge2–O4", "group": "OH", "length_ang": 1.793, "bond_order": 0.73, "charge": -0.83, "hydrogen_bonds_accepted": 1, "angle_from_the_leaving_atom": 97}, {"atoms": "Ge2–F6", "group": "F", "length_ang": 2.326, "bond_order": 0.18, "charge": -0.61, "hydrogen_bonds_accepted": 1, "angle_from_the_leaving_atom": 172}], "other_changing_bonds": [{"atoms": "F6–H13", "length_ang": 1.217, "bond_order": 0.34}, {"atoms": "O9–H13", "length_ang": 1.14, "bond_order": 0.48}]}, {"point": "intermediate 1", "what": "an adduct", "molecules": "GeH₃O₃ClF⁻ + H₃O⁺ + 2 H₂O", "free_energy_at_25_C_kJ_per_mol": {"ωB97M-V": 9.1, "PBE0-D3(BJ)": 10.1, "r²SCAN-D4": -1.1, "LC-ωPBE-D3(BJ)": 15.6, "CCSD(T)": 23.7, "ωB97M-V in C-PCM": 10.6}, "energy_without_thermal_terms_by_ωB97M-V_kJ_per_mol": -62.1, "centre": "Ge2", "centre's_charge": 1.66, "centre's_neighbours": [{"atoms": "Ge2–Cl5", "group": "Cl, which leaves", "length_ang": 2.379, "bond_order": 0.57, "charge": -0.54, "hydrogen_bonds_accepted": 0}, {"atoms": "Ge2–O1", "group": "OH", "length_ang": 1.79, "bond_order": 0.76, "charge": -0.86, "hydrogen_bonds_accepted": 0, "angle_from_the_leaving_atom": 92}, {"atoms": "Ge2–O3", "group": "OH", "length_ang": 1.805, "bond_order": 0.71, "charge": -0.83, "hydrogen_bonds_accepted": 1, "angle_from_the_leaving_atom": 91}, {"atoms": "Ge2–O4", "group": "OH", "length_ang": 1.816, "bond_order": 0.68, "charge": -0.82, "hydrogen_bonds_accepted": 1, "angle_from_the_leaving_atom": 91}, {"atoms": "Ge2–F6", "group": "F", "length_ang": 1.842, "bond_order": 0.48, "charge": -0.61, "hydrogen_bonds_accepted": 1, "angle_from_the_leaving_atom": 179}]}, {"point": "saddle 2", "what": "Between the two ends of its descents, H17 moves from O8 to O3.", "unstable_mode_per_cm": "537i", "that_mode_mostly_changes": ["O8–H17", "O3–H17"], "free_energy_at_25_C_kJ_per_mol": {"ωB97M-V": 12.3, "PBE0-D3(BJ)": 12.1, "r²SCAN-D4": 0.9, "LC-ωPBE-D3(BJ)": 15.4, "CCSD(T)": 30.2, "ωB97M-V in C-PCM": 7.9}, "energy_without_thermal_terms_by_ωB97M-V_kJ_per_mol": -48.3, "centre": "Ge2", "centre's_charge": 1.63, "centre's_neighbours": [{"atoms": "Ge2–Cl5", "group": "Cl, which leaves", "length_ang": 2.202, "bond_order": 0.8, "charge": -0.38, "hydrogen_bonds_accepted": 0}, {"atoms": "Ge2–O1", "group": "OH", "length_ang": 1.798, "bond_order": 0.72, "charge": -0.83, "hydrogen_bonds_accepted": 1, "angle_from_the_leaving_atom": 119}, {"atoms": "Ge2–O3", "group": "OH₂", "length_ang": 1.935, "bond_order": 0.49, "charge": -0.75, "hydrogen_bonds_accepted": 0, "angle_from_the_leaving_atom": 91}, {"atoms": "Ge2–O4", "group": "OH", "length_ang": 1.802, "bond_order": 0.72, "charge": -0.84, "hydrogen_bonds_accepted": 1, "angle_from_the_leaving_atom": 118}, {"atoms": "Ge2–F6", "group": "F", "length_ang": 1.851, "bond_order": 0.5, "charge": -0.64, "hydrogen_bonds_accepted": 0, "angle_from_the_leaving_atom": 91}], "other_changing_bonds": [{"atoms": "O3–H17", "length_ang": 1.187, "bond_order": 0.44}, {"atoms": "O8–H17", "length_ang": 1.233, "bond_order": 0.4}]}, {"point": "intermediate 2", "what": "an adduct", "molecules": "GeH₄O₃ClF + 3 H₂O", "free_energy_at_25_C_kJ_per_mol": {"ωB97M-V": 5.3, "PBE0-D3(BJ)": 11.2, "r²SCAN-D4": 2.2, "LC-ωPBE-D3(BJ)": 10.2, "CCSD(T)": 19.6, "ωB97M-V in C-PCM": 1.4}, "energy_without_thermal_terms_by_ωB97M-V_kJ_per_mol": -55.8, "centre": "Ge2", "centre's_charge": 1.63, "centre's_neighbours": [{"atoms": "Ge2–Cl5", "group": "Cl, which leaves", "length_ang": 2.193, "bond_order": 0.81, "charge": -0.37, "hydrogen_bonds_accepted": 0}, {"atoms": "Ge2–O1", "group": "OH", "length_ang": 1.786, "bond_order": 0.76, "charge": -0.87, "hydrogen_bonds_accepted": 0, "angle_from_the_leaving_atom": 120}, {"atoms": "Ge2–O3", "group": "OH₂", "length_ang": 1.978, "bond_order": 0.43, "charge": -0.71, "hydrogen_bonds_accepted": 0, "angle_from_the_leaving_atom": 89}, {"atoms": "Ge2–O4", "group": "OH", "length_ang": 1.8, "bond_order": 0.72, "charge": -0.84, "hydrogen_bonds_accepted": 1, "angle_from_the_leaving_atom": 117}, {"atoms": "Ge2–F6", "group": "F", "length_ang": 1.842, "bond_order": 0.51, "charge": -0.63, "hydrogen_bonds_accepted": 0, "angle_from_the_leaving_atom": 92}]}, {"point": "saddle 3", "what": "Between the two ends of its descents, Ge2–Cl5 breaks and H10 moves from O1 to O9.", "unstable_mode_per_cm": "447i", "that_mode_mostly_changes": ["O9–H10", "O1–H10"], "free_energy_at_25_C_kJ_per_mol": {"ωB97M-V": 17.2, "PBE0-D3(BJ)": 17.2, "r²SCAN-D4": 6.9, "LC-ωPBE-D3(BJ)": 20.1, "CCSD(T)": 32.7, "ωB97M-V in C-PCM": 17.7}, "energy_without_thermal_terms_by_ωB97M-V_kJ_per_mol": -32.8, "note": "By ωB97M-V, with the thermal terms, it lies under a neighbouring minimum, and so is no barrier from that side.", "centre": "Ge2", "centre's_charge": 1.69, "centre's_neighbours": [{"atoms": "Ge2–Cl5", "group": "Cl, which leaves", "length_ang": 2.454, "bond_order": 0.49, "charge": -0.55, "hydrogen_bonds_accepted": 1}, {"atoms": "Ge2–O1", "group": "OH₂", "length_ang": 1.842, "bond_order": 0.6, "charge": -0.74, "hydrogen_bonds_accepted": 0, "angle_from_the_leaving_atom": 90}, {"atoms": "Ge2–O3", "group": "OH", "length_ang": 1.784, "bond_order": 0.78, "charge": -0.86, "hydrogen_bonds_accepted": 0, "angle_from_the_leaving_atom": 89}, {"atoms": "Ge2–O4", "group": "OH", "length_ang": 1.785, "bond_order": 0.77, "charge": -0.86, "hydrogen_bonds_accepted": 0, "angle_from_the_leaving_atom": 89}, {"atoms": "Ge2–F6", "group": "F", "length_ang": 1.812, "bond_order": 0.53, "charge": -0.63, "hydrogen_bonds_accepted": 0, "angle_from_the_leaving_atom": 179}], "other_changing_bonds": [{"atoms": "O1–H10", "length_ang": 1.169, "bond_order": 0.46}, {"atoms": "O9–H10", "length_ang": 1.25, "bond_order": 0.38}]}, {"point": "the products' complex", "molecules": "GeH₃O₃F + Cl⁻ + H₃O⁺ + 2 H₂O", "free_energy_at_25_C_kJ_per_mol": {"ωB97M-V": 17.8, "PBE0-D3(BJ)": 13.7, "r²SCAN-D4": 9.6, "LC-ωPBE-D3(BJ)": 19.8, "CCSD(T)": 21.9, "ωB97M-V in C-PCM": 20.8}, "energy_without_thermal_terms_by_ωB97M-V_kJ_per_mol": -42.6, "centre": "Ge2", "centre's_charge": 1.85, "centre's_neighbours": [{"atoms": "Ge2–Cl5", "group": "Cl, which leaves", "length_ang": 4.163, "bond_order": 0, "charge": -0.75, "hydrogen_bonds_accepted": 2}, {"atoms": "Ge2–O1", "group": "OH", "length_ang": 1.751, "bond_order": 0.83, "charge": -0.88, "hydrogen_bonds_accepted": 0}, {"atoms": "Ge2–O3", "group": "OH", "length_ang": 1.754, "bond_order": 0.83, "charge": -0.88, "hydrogen_bonds_accepted": 0}, {"atoms": "Ge2–O4", "group": "OH", "length_ang": 1.778, "bond_order": 0.75, "charge": -0.83, "hydrogen_bonds_accepted": 1}, {"atoms": "Ge2–F6", "group": "F", "length_ang": 1.759, "bond_order": 0.63, "charge": -0.58, "hydrogen_bonds_accepted": 0}]}], "barrier": {"at_25_C_kJ_per_mol": {"ωB97M-V": 32.8, "PBE0-D3(BJ)": 34.4, "r²SCAN-D4": 25.6, "LC-ωPBE-D3(BJ)": 37.1, "CCSD(T)": 45.8, "ωB97M-V in C-PCM": 35.6}, "range_over_the_methods_kJ_per_mol": 20.2, "that_range_as_percent_of_ωB97M-V's_barrier": 62, "by_ωB97M-V_it_runs": "from the separate reactants to saddle 1", "its_parts_by_ωB97M-V_kJ_per_mol": {"energy_in_a_vacuum": -7.1, "the_continuum": -20.6, "zero_point_energy": 6.6, "thermal_enthalpy": -2.8, "minus_T_times_entropy": 56.7}, "the_same_rise_by_the_structures'_B3LYP-D4_kJ_per_mol": 32.3}, "rates": [{"celsius": 25, "barrier_by_ωB97M-V_kJ_per_mol": 32.8, "log10_of_the_rate_per_second_with_1_mol_per_L_of_etchant": {"ωB97M-V": 7.0, "PBE0-D3(BJ)": 6.8, "r²SCAN-D4": 8.3, "LC-ωPBE-D3(BJ)": 6.3, "CCSD(T)": 4.8, "ωB97M-V in C-PCM": 6.5}, "log10_of_the_dilute_rate_constant_from_the_separate_reactants_by_ωB97M-V_L_per_mol_s": 7.0}, {"celsius": 80, "barrier_by_ωB97M-V_kJ_per_mol": 43.8, "log10_of_the_rate_per_second_with_1_mol_per_L_of_etchant": {"ωB97M-V": 6.4, "PBE0-D3(BJ)": 6.2, "r²SCAN-D4": 7.5, "LC-ωPBE-D3(BJ)": 5.8, "CCSD(T)": 4.5, "ωB97M-V in C-PCM": 6.0}}], "net_reaction": {"about": "That bond's reaction with the neutral reagent, between separate molecules in the continuum with no explicit water, each at 1 mol/L but for water, which is pure. Against eight measured equilibria, ωB97M-V's net reactions are 28 kJ/mol (109%) too favourable for the four in which HF replaces a borate's OH, and 6 (47%) off on average for the rest. Against the NBS tables (Wagman et al., J. Phys. Chem. Ref. Data 11, Suppl. 2, 1982), ωB97M-V in SMD hydrates a lone HF 14 kJ/mol (43%) too weakly, and a water 4 kJ/mol (16%) too strongly, which by itself makes the side with HF too high.", "smiles": "F + [OH][Ge]([OH])([OH])[Cl] >> Cl + [OH][Ge]([OH])([OH])[F]", "free_energy_at_25_C_kJ_per_mol": {"ωB97M-V": 4.4, "PBE0-D3(BJ)": 10.8, "r²SCAN-D4": 3.9, "LC-ωPBE-D3(BJ)": 3.2, "CCSD(T)": 6.5, "ωB97M-V in C-PCM": 2.9}, "energy_without_thermal_terms_by_ωB97M-V_kJ_per_mol": 11.5}, "other_saddles_or_held_points": {"about": "These are the structures' own B3LYP-D4 energies, with no thermal terms, above the reactants' complex. None is on the paths above.", "list": [{"between": ["the products' complex", "intermediate 1"], "is_a_saddle": true, "energy_kJ_per_mol": 4.5, "changing_bonds_ang": ["Ge–Cl 3.07"]}, {"between": ["the reactants' complex", "intermediate 2"], "is_a_saddle": true, "energy_kJ_per_mol": 33.1, "changing_bonds_ang": ["Ge–F 2.27", "F–H 1.26", "O–H 1.12"]}]}, "starts_in_the_search": 10196, "series": ["Ge(OH)₃ bound to a bridge or a halogen, in which what changes is the group that leaves", "Ge(OH)₃–Cl with each etchant"], "structures_ang": {"the separate cluster": ["O 0.590 1.147 -1.328", "Ge 0.147 0.067 -0.007", "O 0.781 -1.487 -0.559", "O -1.613 0.130 0.190", "Cl 1.104 0.650 1.852", "H 0.267 2.055 -1.202", "H 0.659 -2.202 0.088", "H -1.935 -0.360 0.966"], "the reactants' complex": ["O 0.667 -1.967 -1.018", "Ge 1.074 -0.351 -1.657", "O -0.465 0.439 -1.975", "O 2.210 0.533 -0.640", "Cl 2.058 -0.578 -3.570", "F 1.627 0.336 1.940", "O -1.458 -1.908 0.765", "O -0.731 0.391 1.898", "O -1.239 2.223 -0.059", "H 1.448 -2.480 -0.751", "H -0.718 1.103 -1.283", "H 2.008 0.447 0.328", "H 0.534 0.358 1.937", "H -0.707 -2.043 0.143", "H -1.436 -2.669 1.365", "H -0.976 1.084 1.233", "H -1.043 -0.479 1.511", "H -2.153 2.533 -0.166", "H -0.699 3.028 -0.002"], "saddle 1": ["O -2.055 -0.205 -2.689", "Ge -1.078 -0.743 -1.304", "O -1.802 -0.419 0.278", "O 0.709 -0.794 -1.438", "Cl -1.421 -2.918 -1.533", "F -0.575 1.527 -1.333", "O 1.959 -1.535 0.941", "O 0.218 0.157 2.071", "O 0.282 2.342 0.705", "H -1.991 0.763 -2.759", "H -1.125 -0.232 0.974", "H 1.041 0.116 -1.536", "H -0.125 1.971 -0.293", "H 1.805 -2.472 1.134", "H 1.565 -1.388 0.050", "H 0.161 0.134 3.039", "H 0.912 -0.503 1.794", "H 0.331 1.532 1.320", "H 1.190 2.667 0.578"], "intermediate 1": ["O -3.250 0.117 -0.308", "Ge -1.507 0.505 -0.437", "O -0.713 1.699 0.661", "O -0.442 -0.387 -1.606", "Cl -1.933 2.190 -2.062", "F -1.165 -0.805 0.812", "O 0.860 -2.584 1.041", "O 1.995 1.244 0.839", "O 1.896 -0.877 -0.568", "H -3.768 0.690 -0.897", "H -0.797 2.597 0.301", "H -0.422 0.061 -2.468", "H 1.232 -2.608 1.937", "H 0.047 -2.034 1.106", "H 1.624 -1.618 0.088", "H 1.028 1.456 0.869", "H 2.256 1.080 1.759", "H 2.021 -0.029 0.014", "H 1.039 -0.698 -1.084"], "saddle 2": ["O -1.746 0.524 0.417", "Ge -0.627 -0.181 1.635", "O -0.276 -1.576 0.339", "O 1.133 0.201 1.693", "Cl -1.393 -1.669 3.065", "F -0.997 1.197 2.813", "O 2.571 0.585 -0.631", "O 0.687 -0.901 -1.775", "O -1.351 0.725 -2.299", "H -2.149 1.333 0.774", "H 0.246 -2.311 0.700", "H 1.297 0.906 2.341", "H -2.091 0.310 -2.769", "H 2.100 0.526 0.234", "H 2.556 1.525 -0.867", "H -0.022 -0.294 -2.135", "H 0.208 -1.266 -0.700", "H 1.442 -0.307 -1.494", "H -1.588 0.675 -1.341"], "intermediate 2": ["O -2.394 0.834 -0.288", "Ge -1.296 0.465 1.072", "O -0.713 -1.075 -0.023", "O 0.419 1.011 1.126", "Cl -1.933 -0.931 2.638", "F -1.860 1.927 2.042", "O 1.619 1.531 -1.319", "O 0.114 -0.443 -2.400", "O 1.254 -2.431 1.078", "H -2.909 1.633 -0.088", "H 0.045 -1.603 0.378", "H 0.495 1.802 1.686", "H 1.715 -3.015 0.454", "H 1.260 1.368 -0.415", "H 2.562 1.313 -1.262", "H -0.585 -0.057 -2.951", "H -0.433 -0.830 -0.972", "H 0.700 0.316 -2.143", "H 1.936 -1.814 1.388"], "saddle 3": ["O 0.940 0.049 -0.802", "Ge 1.023 1.366 0.483", "O 0.963 3.049 -0.106", "O 1.104 0.806 2.176", "Cl -1.426 1.362 0.637", "F 2.832 1.371 0.395", "O -0.817 0.419 -2.690", "O -1.459 -1.802 1.482", "O 0.669 -2.219 -0.008", "H 0.846 -1.049 -0.414", "H 0.048 3.368 -0.154", "H 0.214 0.719 2.553", "H 0.235 0.188 -1.519", "H -0.857 -0.338 -3.296", "H -1.716 0.499 -2.330", "H -1.621 -0.863 1.260", "H -2.256 -2.272 1.188", "H 1.417 -2.489 0.551", "H -0.138 -2.161 0.593"], "the products' complex": ["O 0.434 1.754 1.200", "Ge -0.149 0.309 1.999", "O -1.799 -0.193 1.680", "O 1.080 -0.959 1.798", "Cl -2.242 -2.024 -0.741", "F -0.156 0.737 3.705", "O -0.551 2.017 -1.342", "O 2.076 -1.057 -0.756", "O -0.052 -0.472 -1.981", "H 0.060 1.873 0.291", "H -1.901 -0.793 0.890", "H 0.807 -1.821 2.158", "H -0.248 0.500 -1.775", "H -0.099 2.679 -1.892", "H -1.495 2.244 -1.385", "H 1.803 -1.099 0.192", "H 2.402 -1.943 -0.979", "H 0.836 -0.731 -1.492", "H -0.806 -1.021 -1.569"]}, "run_times": ["search by a learned potential (OrbMol-v2) plus a model of solvation, 2 runs (11 to 19 atoms): 238 to 1,090 s each on 16 vCPUs (AMD EPYC).", "convergence of saddles, with the descents to their ends, by B3LYP-D4 in C-PCM water, in PySCF, 5 runs (19 atoms): 337 to 446 s each on 8 vCPUs (AMD EPYC, Intel Xeon).", "relaxation of the lowest candidates by B3LYP-D4 in C-PCM water, in PySCF, 5 runs (19 atoms): 214 to 328 s each on 8 vCPUs (AMD EPYC).", "vibrations by B3LYP-D4 in C-PCM water, in PySCF, 8 runs (19 atoms): 262 to 365 s each on 16 vCPUs (AMD EPYC, Intel Xeon).", "def2-TZVPD single points in PySCF, in four functionals in SMD water, and in ωB97M-V also in C-PCM and a vacuum, 14 runs (2 to 19 atoms): 9 to 595 s each on 4 vCPUs (AMD EPYC, Intel Xeon).", "search by a learned potential (OrbMol-v2) plus a model of solvation, 4 runs (2 to 8 atoms): 9 to 186 s each on 4 vCPUs (AMD EPYC).", "relaxation of the lowest candidates by B3LYP-D4 in C-PCM water, in PySCF, 5 runs (2 to 11 atoms): 12 to 117 s each on 4 vCPUs (AMD EPYC).", "vibrations by B3LYP-D4 in C-PCM water, in PySCF, 5 runs (2 to 11 atoms): 7 to 113 s each on 4 vCPUs (AMD EPYC)."]}